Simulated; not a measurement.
{"formula": "CdZn3S4", "space_group": "P-43m", "property": "point defect", "of": {"defect": "S on Cd's site"}, "method": {"name": "r²SCAN supercell at one k-point, searched from several starting structures in PBEsol, corrected for its size, and set against HSE06's band edges", "program": "VASP 6.6.1, with our DFT code for the band edges and the permittivity, and pydefect 0.10.1 for the correction", "known_error": "This sort of defect wasn't checked systematically, but donors' levels deeper than 0.1 eV were 0.4 eV from measured ones on average, and anion vacancies' 0.6 eV; formation energies were 0.5 eV off for Schottky and Frenkel pairs, nearly all in halides, and a like calculation of neutral oxygen vacancies was 0.8 eV off."}, "notes": ["The remaining notes are on the crystal's structure and ground state.", "The gap in r²SCAN is typically 20 to 30% too narrow, by our tests."], "caution": "Some of these results are doubtful; see the notes after them.", "values": {"host_band_gap_eV": 2.94, "stable_charges": [2, 1, 0, -1, -2], "transition_levels": [{"charges": "+2/+1", "above_valence_band_eV": 0.26, "below_conduction_band_eV": 2.67}, {"charges": "+1/0", "above_valence_band_eV": 0.87, "below_conduction_band_eV": 2.07}, {"charges": "0/-1", "above_valence_band_eV": 1.93, "below_conduction_band_eV": 1.01}, {"charges": "-1/-2", "above_valence_band_eV": 2.0, "below_conduction_band_eV": 0.94}], "formation_energy_with_fermi_level_at_valence_band_top_eV": {"+3": 1.35, "+2": 1.14, "+1": 1.4, "0": 2.27, "-1": 4.2, "-2": 6.2}, "formation_energy_with_fermi_level_in_mid_gap_eV": 2.27, "growth_for_these_energies": {"favours_the_defect": "most", "chemical_potentials_from_elements_at_0_K_eV": {"S": 0.0, "Cd": -1.62}, "in_equilibrium_with": ["the phases into which the crystal would decompose, in its place", "elemental S", "solid CdS from the Materials Project"]}, "opposite_growth": {"chemical_potentials_from_elements_at_0_K_eV": {"S": -1.62, "Cd": 0.0}, "in_equilibrium_with": ["the phases into which the crystal would decompose, in its place", "elemental Cd", "solid CdS from the Materials Project"], "adds_to_formation_energy_eV": 3.24}, "unpaired_electrons": {"+2": 0, "+1": 1, "0": 0, "-1": 1, "-2": 0}, "capture_of_a_carrier": {"charge_before": -1, "captures": "hole", "zero_phonon_line_eV": 1.93, "relaxation_energy_eV": 1.18, "mean_phonon_energy_meV": 12, "huang_rhys_factor": 97.0, "classical_barrier_to_nonradiative_capture_eV": 0.12, "emission_peak_if_radiative_eV": 0.76, "emission_width_at_300_K_eV": 0.59}}, "structure": {"cell": {"a": 5.511}, "sites": [["Cd", "1a", 0, 0, 0], ["Zn", "3c", 0, 0.5, 0.5], ["S", "4e", 0.2625, 0.2625, 0.2625]], "relaxed_in": "r²SCAN", "starting_structure": "a calculated one from the Materials Project"}, "ground_state": {"method": "r²SCAN", "program": "our DFT code", "energy_above_hull_meV_per_atom": 18, "magnetic_order": "none"}, "notes_on_the_results": {"notes": ["Charges from +4 to −2 were calculated, in a supercell of 48 atoms whose images lie 9.5 Å apart. There, at one mean-value k-point, away from Γ, VASP relaxed 25 defect structures with PBEsol, and then, with r²SCAN, the best at each charge that the defect held. A relaxation stops, often at its first step in the second functional, once it is predicted to gain under 4 meV more in the first or 8 meV in the second, and that gain is counted. One that runs out of steps may have up to 50 meV left. The size correction (after Kumagai and Oba) uses a static permittivity of 8.8.", "Aligned by the mean electrostatic potential, HSE06's valence-band top lies 0.44 eV below r²SCAN's, and its conduction-band bottom 0.20 eV above r²SCAN's, whose gap is 2.30 eV with the supercell's settings. Unless it is said below, a deep level stays put while those edges move, so its depth changes by that edge's shift.", "At a charge of +2, it has 4 S at 2.08 to 2.66 Å, where Cd had 4 S at 2.51 Å. At a charge of +1, with one unpaired electron and 78% of the atoms' spin on three S, it has 2 S at 2.10 to 2.14 Å, where Cd had 4 S at 2.51 Å (of which 2 S are now 2.86 Å away), and lies 0.5 Å off the site. At a charge of 0, it has 3 S at 2.33 to 2.41 Å, where Cd had 4 S at 2.51 Å (of which 1 S is now 3.21 Å away), and lies 0.8 Å off the site. At a charge of −1, with one unpaired electron and 49% of the atoms' spin on one S, it has 1 S at 2.06 Å and 1 Zn at 2.43 Å, where Cd had 4 S at 2.51 Å (of which 3 S are now 2.89 to 3.42 Å away), and lies 1.4 Å off the site. At a charge of −2, it has 1 S at 2.04 Å and 1 Zn at 2.26 Å, where Cd had 4 S at 2.51 Å (of which 3 S are now 3.06 to 3.64 Å away), and lies 1.7 Å off the site, and one S atom has moved 0.9 Å away from the defect's site.", "These energies put the crystal 18 meV per atom above its competing phases of other formulas, which is within the functional's error, so it is taken as level with them, which narrows the chemical potentials' range or fixes them.", "At a charge of −1 the defect can capture a hole from the valence-band top, which frees 1.93 eV. The atoms then move, by 9.1 amu^½ Å in mass-weighted distance, and give 1.18 eV to phonons, so the emission peaks at 0.76 eV. Of that relaxation, 0.12 eV is the correction for the cell's size, mostly for the ions' polarisation beyond it. The motion and its forces are only those within the cell. By the forces that set off that motion, the phonons' mean energy is 12 meV, and so the Huang–Rhys factor is 97. That makes the band 0.28 eV wide at half its height in the cold, and 0.59 eV at 300 K. The two states' parabolas cross 0.12 eV up, which is the classical barrier to capture without light. Any error in HSE06's gap passes into these energies. Stiff modes rule the phonons' mean energy, so the Huang–Rhys factor is a lower bound. In our tests in GaN, this method's emission peaks were 0.15 to 0.9 eV too low.", "That near the valence-band top, and at so high a charge, (+2/+1) may not lie in the gap at all, given the error of the correction for the cell's size.", "With the Fermi level at the valence-band top, the formation energy is 2.42 eV at a charge of +4. By these runs that charge is never stable, and in a larger cell the defect may not keep it.", "At a charge of +3, where it isn't stable, the last carriers may be the band's own, which only so small a cell holds near the defect. The size correction reaches 1.8 eV, so the energy at a charge of +3 is less sure. The level (+2/+1) lies inside r²SCAN's own valence band, and would leave the gap if it moved with that edge to HSE06's. The charge −1 is stable by only 0.03 eV, which is within this method's error, so it may not be stable at all. Only the nearest neighbours are listed, so longer bonds may be left out. HSE06 often makes so wide a gap too narrow, by a few tenths of an eV or, in the widest, by over 2 eV, so levels may lie further from one edge or both than is given, and one just inside the true gap may be missed. The edges' error also passes into the formation energies of charged states, and of those with a shallow or localised carrier."]}, "run_times": {"this_property": ["Our DFT code, r²SCAN single point (8 atoms, 54 k-points): 9 s on 4 vCPUs (Intel Xeon).", "Our DFT code, HSE06 single point with band energies (8 atoms, 54 k-points, bands at 1 k-point): 18 s on 16 vCPUs (AMD EPYC).", "Our DFT code, r²SCAN single point with band energies (8 atoms, 108 k-points, bands at 4 k-points): 9 s on 4 vCPUs (AMD EPYC).", "Our DFT code, r²SCAN DFPT Γ-point phonons, permittivity and Born charges with their ground state (8 atoms, 5×5×5 k-mesh, further k-points of its own for the field's response): 16 s on 16 vCPUs (AMD EPYC).", "pydefect, finite-size charge corrections, 27 runs: 2 to 4 s each on 4 vCPUs, summing to 57 s.", "Its runs, timed or not, include those on the perfect crystal, and any on an element, but not those behind its hull of competing phases."]}}